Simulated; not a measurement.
{"formula": "C10H12N2O7", "space_group": "P1", "property": "effective masses", "method": {"name": "r²SCAN+rVV10 without spin–orbit coupling or phonons, as the bare bands' conductivity masses, averaged over each edge's carriers at 300 K", "program": "The DFT code and BoltzTraP2 26.3.1"}, "notes": ["A carrier's mass is the harmonic mean over directions.", "The distance to the next band is the least at one k-point, among the states within 0.1 eV of the edge.", "Values are capped at 50 mₑ. A heavier mass is only rough, and the interpolation's noise can make it far too light.", "Coordinates of k are in the reciprocal axes of the conventional cell.", "The remaining notes are on the crystal's structure and ground state.", "In a crystal of molecules, the gap in r²SCAN+rVV10 was typically 35 to 45% narrower than by G₀W₀ in our tests."], "values": {"electron_mass_mₑ": 3.5, "electron_masses_by_direction_mₑ": {"along a": 1.3, "at 6° from b": 20, "at 5° from the normal to the ab plane": 47}, "electron_density_of_states_mass_mₑ": 5.2, "effective_density_of_conduction_states_at_300_K_per_cm3": 3e+20, "conduction_bottom_at": "zone-boundary point k = (0, 0.5, 0.5)", "distance_to_the_next_conduction_band_eV": 0.92, "hole_mass_mₑ": 6.0, "hole_masses_by_direction_mₑ": {"at 4° from [11−1]": 2.8, "at 26° from the normal to the bc plane": 7.9, "at 21° from [011]": "over 50"}, "hole_density_of_states_mass_mₑ": 7.7, "effective_density_of_valence_states_at_300_K_per_cm3": 5.3e+20, "valence_top_at": "zone-boundary point k = (0.5, 0.5, 0)", "distance_to_the_next_valence_band_eV": 0.05}, "structure": {"cell": {"a": 4.44, "b": 6.395, "c": 9.657, "alpha": 81.49, "beta": 90.2, "gamma": 86.96}, "sites": [["C", "1a", 0, 0, 0], ["C", "1a", 0.0081, 0.4248, 0.5234], ["C", "1a", 0.1478, 0.5768, 0.6099], ["C", "1a", 0.228, 0.8751, 0.9285], ["C", "1a", 0.4471, 0.9083, 0.2923], ["C", "1a", 0.6059, 0.2365, 0.1368], ["C", "1a", 0.6359, 0.0189, 0.1795], ["C", "1a", 0.7736, 0.3232, 0.023], ["C", "1a", 0.84, 0.8982, 0.111], ["C", "1a", 0.9214, 0.7533, 0.637], ["H", "1a", 0.1299, 0.3478, 0.7941], ["H", "1a", 0.1359, 0.9647, 0.425], ["H", "1a", 0.1882, 0.3176, 0.4936], ["H", "1a", 0.3275, 0.5515, 0.8138], ["H", "1a", 0.3331, 0.647, 0.5491], ["H", "1a", 0.4704, 0.3754, 0.7163], ["H", "1a", 0.4531, 0.3373, 0.1881], ["H", "1a", 0.5317, 0.8893, 0.787], ["H", "1a", 0.7524, 0.491, 0.9838], ["H", "1a", 0.8017, 0.1622, 0.5841], ["H", "1a", 0.8731, 0.7293, 0.1434], ["H", "1a", 0.9077, 0.5165, 0.4282], ["O", "1a", 0.2741, 0.0409, 0.3534], ["O", "1a", 0.2834, 0.6865, 0.969], ["O", "1a", 0.3633, 0.9842, 0.8222], ["O", "1a", 0.4511, 0.7161, 0.3196], ["O", "1a", 0.7784, 0.7297, 0.7496], ["O", "1a", 0.7872, 0.3087, 0.604], ["O", "1a", 0.8892, 0.9104, 0.5413], ["N", "1a", 0.2748, 0.4552, 0.7414], ["N", "1a", 0.9631, 0.2077, 0.9548]], "relaxed_in": "r²SCAN+rVV10", "starting_structure": "a measured one from the Crystallography Open Database"}, "ground_state": {"method": "r²SCAN+rVV10", "program": "dft", "energy_above_hull_meV_per_atom": 173, "magnetic_order": "none"}, "notes_on_the_results": {"notes": ["Holes, whose edge lies at the zone-boundary point k = (0.5, 0.5, 0): 2.83 mₑ at 4° from [11−1], 7.91 at 26° from the normal to the bc plane and 54 at 21° from [011], with a harmonic mean of 6.02. Their density-of-states mass, with all bands and valleys, is 7.65 mₑ. At the edge's own wavevector, the next band lies 0.31 eV lower. Among the states within 0.1 eV of the edge, that vertical distance falls to about 0.05 eV.", "The remaining notes are on the crystal's structure and ground state.", "Its volume ends 6% smaller than in the measured structure from which it began. The calculation leaves out thermal and zero-point expansion."], "on_the_method": {"known_error": "We have no test on crystals of molecules or on bands as narrow as its electrons' and holes', whose masses depend strongly on the functional, and whose real carriers often hop as small polarons."}}, "run_times": {"this_property": ["r²SCAN+rVV10 single point with band energies, 5 runs (31 atoms, 36 k-points): from 15 s (bands at 266 k-points) to 43 s (bands at 320 k-points) on 16 vCPUs, summing to 2.4 min.", "BoltzTraP2, band interpolation and Boltzmann transport (31 atoms, 5 bands, 641 irreducible k-points): 9 s on 4 vCPUs (AMD EPYC).", "Together these used 38 vCPU-minutes."]}}